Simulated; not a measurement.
{"material": "amorphous Si₈₈La₁₂ oxynitride with 63% N", "family": "silicate glasses and oxynitrides", "design": {"base": "Si", "second": "La", "second_percent": 12, "third": null, "third_percent": 0, "fourth": null, "fourth_percent": 0, "nitrogen": 63}, "nominal_atomic_percent": {"La": 4.85, "N": 37.55, "O": 22.05, "Si": 35.55}, "method": "One cell of this glass, which learned potentials quenched from the melt and DFT then relaxed. One cell's values scatter about the glass's. Springs kept the hot anions from pairing. So fast a quench leaves more disorder than a real glass has, and the composition may really crystallise or unmix. VASP then calculated the cells in r²SCAN+rVV10 at one k-point, without spin. A cell counts as relaxed if no force is over 0.15 eV/Å. A learned potential proposes how the ions follow a strain or a field, and directions in which it slides are pinned. That can leave one cell's modulus a fifth too high. The moduli are Voigt's averages, an upper bound. Neighbours are counted within 1.32 times the cation's usual distance to its three nearest anions, and their means are over the cations. The mean bond length averages each kind of bond's median. The formation energy is from the elements' crystals and molecules, whose runs had their own cutoff and k-meshes, with no correction. The electrons' responses are plain r²SCAN's. The spectrum is of independent electrons on a finer mesh, with the empty bands raised by HSE06's shift. Tauc's line is fitted where α is 30,000 to 200,000 per cm, and no gap is given where it ends well below the cells' lowest transitions. The index is at 633 nm, from ε∞ in a finite field, with that spectrum's dispersion.", "check_against_measurements": {"summary": "Against measurements on dense films and bulk glasses of oxides and oxynitrides, this method's mean error, and its root-mean-square error in a change, were: density 1% low and 5% (45 cases); Young's modulus 18% low and 21% (29 cases); index 1% high and 3% (34 cases); dielectric constant κ 3% low and 37% (76 cases); Tauc gap 13% low and 23% (31 cases, and 1 with no value). Over amorphous materials of all sorts, they were 1% high and 2% for 50 bond lengths, and 1% high and 13% for 53 coordination numbers. No formation energy or thermal conductivity was compared.", "properties": {"density": {"bar": "met", "least_change_taken_as_resolved": "12%"}, "Young's modulus": {"bar": "missed, with an error in a change of 21% (23% among films), against a bar of 11% and 64% for predicting no change", "least_change_taken_as_resolved": "26%"}, "refractive index": {"bar": "missed, with an error in a change of 4.1% among films, against a bar of 3.5% and 19% for predicting no change", "least_change_taken_as_resolved": "7%"}, "dielectric constant κ": {"bar": "missed, with an error in a change of 37% (45% among films), against a bar of 15% and 90% for predicting no change", "least_change_taken_as_resolved": "57%"}, "Tauc gap": {"bar": "missed, with an error in a change of 23%, against a bar of 9% and 39% for predicting no change", "least_change_taken_as_resolved": "26%"}, "mean bond length": {"bar": "missed, with an error in a change of 2.7% among films, against a bar of 2% and 22% for predicting no change", "least_change_taken_as_resolved": "4%"}, "mean coordination number": {"bar": "missed, with an error in a change of 13% (15% among films), against a bar of 10% and 69% for predicting no change", "least_change_taken_as_resolved": "17%"}}}, "atoms_in_the_cell": {"La": 5, "N": 37, "O": 22, "Si": 35}, "density_g_per_cm3": 3.493, "youngs_modulus_gpa": 169.074, "mean_coordination": 4.375, "mean_bond_length_angstrom": 1.884, "formation_energy_ev_per_atom": -1.846, "static_dielectric_constant": 9.979, "refractive_index": 1.926, "tauc_gap_ev": 4.611, "bulk_modulus_gpa": 121.328, "shear_modulus_gpa": 66.683, "electronic_dielectric_constant": 3.623, "hse06_gap_between_levels_at_gamma_ev": 4.529, "failures": [], "structure_from_the_learned_potential": {"cubic_cell_side_angstrom": 10.653, "positions_angstrom": {"La": [[2.615, 6.618, 2.911], [9.052, 0.874, 9.684], [8.456, 4.783, 5.459], [2.016, 3.763, 0.059], [8.471, 8.905, 7.184]], "N": [[1.828, 6.568, 6.066], [1.275, 1.652, 5.68], [8.235, 7.965, 4.153], [4.188, 4.698, 3.38], [0.285, 7.579, 0.112], [3.904, 7.783, 4.8], [10.521, 2.925, 3.004], [9.32, 2.413, 5.818], [4.96, 5.944, 1.042], [6.992, 4.789, 10.266], [5.792, 1.25, 1.664], [0.579, 5.074, 9.276], [5.388, 4.124, 7.213], [1.441, 9.927, 1.299], [5.966, 7.037, 2.963], [3.18, 0.886, 7.723], [7.099, 9.659, 2.728], [3.912, 4.679, 9.483], [10.466, 8.26, 2.649], [8.007, 1.777, 3.351], [4.339, 6.395, 7.247], [7.325, 6.237, 7.585], [3.0, 7.598, 0.671], [8.018, 10.652, 5.456], [2.45, 8.677, 7.126], [5.389, 9.204, 0.64], [10.441, 8.351, 5.595], [5.975, 8.95, 5.156], [8.357, 2.688, 1.018], [6.242, 5.886, 5.222], [10.206, 5.846, 3.993], [2.051, 9.782, 9.623], [6.82, 4.208, 2.348], [7.536, 9.783, 9.253], [9.433, 5.347, 1.452], [4.773, 9.802, 8.552], [3.978, 2.519, 5.415]], "O": [[9.982, 0.271, 7.56], [6.8, 2.774, 5.287], [0.085, 7.604, 8.082], [0.161, 2.554, 8.098], [8.795, 4.165, 8.352], [0.786, 1.59, 10.516], [8.202, 7.62, 1.271], [2.463, 2.318, 3.291], [5.784, 1.397, 7.077], [0.517, 0.336, 3.588], [2.531, 4.233, 7.235], [8.961, 6.502, 9.572], [1.328, 4.958, 1.981], [0.034, 4.709, 6.636], [9.657, 0.388, 1.638], [5.378, 1.597, 9.58], [5.515, 7.521, 9.633], [4.434, 9.906, 3.041], [4.778, 3.383, 0.74], [1.964, 4.312, 4.689], [3.443, 10.543, 5.292], [3.245, 1.302, 0.409]], "Si": [[7.419, 9.541, 4.416], [9.314, 1.915, 2.274], [10.578, 6.624, 9.392], [1.743, 8.584, 0.226], [6.004, 9.141, 9.628], [5.671, 10.18, 1.993], [0.931, 7.893, 6.692], [10.488, 1.609, 6.723], [9.922, 7.579, 4.199], [8.063, 1.615, 5.072], [2.928, 1.258, 6.054], [6.951, 2.443, 2.206], [3.325, 3.489, 4.135], [5.905, 5.762, 6.841], [3.925, 4.814, 7.854], [5.652, 7.303, 4.634], [1.867, 0.427, 0.1], [4.398, 9.469, 4.607], [10.527, 4.738, 2.713], [7.995, 4.432, 1.028], [5.521, 5.361, 2.572], [9.781, 7.175, 1.327], [1.571, 4.937, 6.123], [0.147, 9.99, 2.349], [4.787, 1.808, 0.411], [5.471, 2.759, 6.228], [3.039, 9.822, 8.236], [4.852, 0.81, 8.241], [4.67, 7.565, 0.416], [3.303, 7.371, 6.371], [5.219, 4.749, 10.521], [10.424, 4.12, 8.169], [7.369, 7.958, 2.612], [7.881, 5.456, 8.943], [1.004, 1.874, 3.941]]}}, "structure_relaxed_by_dft": {"cubic_cell_side_angstrom": 10.659, "positions_angstrom": {"La": [[2.6, 6.6, 2.938], [9.045, 0.873, 9.69], [8.47, 4.775, 5.47], [2.03, 3.755, 0.048], [8.445, 8.885, 7.196]], "N": [[1.83, 6.586, 6.042], [1.272, 1.649, 5.686], [8.24, 7.978, 4.147], [4.186, 4.699, 3.388], [0.299, 7.564, 0.127], [3.911, 7.794, 4.789], [10.533, 2.918, 3.01], [9.309, 2.428, 5.849], [4.96, 5.938, 1.037], [6.994, 4.785, 10.255], [5.794, 1.259, 1.667], [0.582, 5.072, 9.285], [5.397, 4.145, 7.212], [1.429, 9.93, 1.305], [5.973, 7.043, 2.947], [3.181, 0.888, 7.731], [7.101, 9.672, 2.726], [3.903, 4.695, 9.475], [10.488, 8.254, 2.663], [8.019, 1.779, 3.36], [4.346, 6.413, 7.236], [7.341, 6.252, 7.576], [3.007, 7.606, 0.715], [8.03, 0.002, 5.46], [2.446, 8.685, 7.129], [5.391, 9.211, 0.64], [10.41, 8.33, 5.625], [5.981, 8.968, 5.146], [8.372, 2.681, 1.019], [6.259, 5.904, 5.216], [10.226, 5.844, 3.986], [2.056, 9.779, 9.638], [6.814, 4.203, 2.33], [7.525, 9.785, 9.238], [9.433, 5.335, 1.456], [4.773, 9.803, 8.552], [3.986, 2.519, 5.423]], "O": [[9.99, 0.277, 7.578], [6.8, 2.781, 5.286], [0.103, 7.606, 8.101], [0.181, 2.565, 8.096], [8.806, 4.177, 8.343], [0.782, 1.597, 10.531], [8.224, 7.63, 1.275], [2.474, 2.297, 3.299], [5.788, 1.412, 7.094], [0.511, 0.329, 3.6], [2.541, 4.257, 7.213], [8.969, 6.512, 9.579], [1.328, 4.949, 1.96], [0.04, 4.721, 6.631], [9.661, 0.375, 1.647], [5.37, 1.589, 9.597], [5.512, 7.516, 9.644], [4.444, 9.935, 3.05], [4.741, 3.389, 0.723], [1.958, 4.311, 4.672], [3.441, 10.548, 5.301], [3.237, 1.292, 0.42]], "Si": [[7.431, 9.557, 4.41], [9.327, 1.904, 2.277], [10.59, 6.623, 9.409], [1.749, 8.584, 0.244], [5.993, 9.139, 9.632], [5.675, 10.193, 1.99], [0.929, 7.901, 6.699], [10.494, 1.612, 6.731], [9.923, 7.573, 4.205], [8.067, 1.62, 5.079], [2.93, 1.262, 6.062], [6.964, 2.443, 2.213], [3.329, 3.48, 4.135], [5.914, 5.783, 6.833], [3.93, 4.833, 7.848], [5.662, 7.315, 4.618], [1.856, 0.421, 0.108], [4.403, 9.48, 4.611], [10.537, 4.723, 2.71], [7.997, 4.427, 1.017], [5.518, 5.358, 2.568], [9.798, 7.164, 1.344], [1.573, 4.953, 6.103], [0.144, 9.983, 2.362], [4.777, 1.809, 0.425], [5.477, 2.774, 6.238], [3.035, 9.83, 8.244], [4.853, 0.807, 8.249], [4.673, 7.562, 0.434], [3.308, 7.389, 6.364], [5.215, 4.754, 10.512], [10.438, 4.128, 8.168], [7.373, 7.974, 2.604], [7.887, 5.466, 8.939], [1.005, 1.866, 3.947]]}}, "run_times": ["melt and quench on the learned potential PET-MAD-S 1.6 (with VASP's single points, to correct its pressure), 6 runs (99 to 104 atoms): 4,505 to 8,112 s each on 4 vCPUs (AMD EPYC, Intel Xeon).", "r²SCAN+rVV10 relaxation in VASP, 6 runs (99 to 104 atoms): 297 to 1,021 s each on 16 vCPUs (AMD EPYC, Intel Xeon).", "r²SCAN response to a field in VASP, 4 runs (99 to 104 atoms): 1,729 to 2,339 s each on 16 vCPUs (AMD EPYC).", "r²SCAN+rVV10 force constants in VASP, 4 runs (99 to 104 atoms): 442 to 887 s each on 16 vCPUs (AMD EPYC).", "r²SCAN+rVV10 elastic constants in VASP, 6 runs (99 to 104 atoms): 739 to 1,247 s each on 16 vCPUs (AMD EPYC, Intel Xeon).", "HSE06 levels in VASP, 4 runs (99 to 104 atoms): 164 to 393 s each on 16 vCPUs (AMD EPYC, Intel Xeon).", "r²SCAN optical spectrum in VASP, 4 runs (99 to 104 atoms): 797 to 1,156 s each on 16 vCPUs (AMD EPYC)."]}